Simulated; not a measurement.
{"formula": "CaAcAsH2", "space_group": "Cmcm", "property": "refractive index and optical absorption", "method": {"name": "r²SCAN by independent particles, moved to HSE06's gap, without excitons, local fields, phonons or spin–orbit coupling", "program": "dft", "known_error": "In our tests on 54 crystals with direct gaps over 1.2 eV, it missed the refractive index measured below the gap by 3% on average, while Abbe numbers were about a quarter too high, and absorption near the edge was often only half the measured."}, "notes": ["Coordinates of k are in the reciprocal axes of the conventional cell."], "caution": "Some of these results are doubtful; see the notes after them.", "structure": {"cell": {"a": 4.202, "b": 12.181, "c": 7.647}, "sites": [["Ca", "4a", 0, 0, 0], ["Ac", "4c", 0, 0.2683, 0.25], ["As", "4c", 0, 0.5643, 0.25], ["H", "8f", 0, 0.1839, 0.5686]], "relaxed_in": "r²SCAN", "starting_structure": "a calculated one from the Alexandria database"}, "values": {"refractive_index_at_long_wavelengths": 2.91, "electronic_permittivity": 8.48, "refractive_index_at_589_nm": 3.55, "refractive_index_at_589_nm_by_polarisation": {"along a": 3.52, "along b": 3.68, "along c": 3.45}, "birefringence_at_long_wavelengths": 0.138, "birefringence_at_589_nm": 0.231, "abbe_number": null, "onset_of_direct_absorption_at_1_per_μm_eV": 1.49, "onset_above_band_gap_eV": 0.56, "onset_of_direct_absorption_at_10_per_μm_eV": 2.26, "direct_absorption_at_589_nm_per_μm": 5.7, "efficiency_of_an_ideal_solar_cell_0.5_μm_thick_by_direct_absorption_percent": 18.4}, "ground_state": {"method": "r²SCAN", "program": "dft", "energy_above_hull_meV_per_atom": 15, "magnetic_order": "none"}, "notes_on_the_results": {"notes": ["Every transition is moved up by 0.25 eV, which makes the least direct gap 1.27 eV, as in HSE06. The band gap in HSE06 is 0.93 eV, and without phonons nothing is absorbed between the two.", "The transition across r²SCAN's least direct gap, at the zone-boundary point k = (0, 1, 0), is allowed: its Kane energy 2|p|²/m is 1.54 eV, as a mean over polarisations (0.00 along a, 0.00 along b and 4.6 along c).", "Some polarisation reaches 1 per μm at 1.30 eV, and at 1.98 eV all of them do, a spread of 0.68 eV. By axis, it is first reached at 1.98 eV along a, 1.79 eV along b and 1.30 eV along c.", "Up to 8 eV, the mean ε₂, smoothed by 0.1 eV, has peaks of 9.6 at 2.9 eV and 11 at 3.9 eV.", "Light of 589 nm lies above the direct gap, so the index there is the real part of a complex one, which we haven't tested and which can change fast with the wavelength. The mean index rises by 0.3266 from 656 to 486 nm, for an Abbe number of 7.8, which doesn't count, since the crystal absorbs at or near those wavelengths.", "Sunlight (AM1.5G) offers 51.7 mA/cm² above the band gap of 0.93 eV, of which a film 500 nm thick on a mirror, with no reflection at its front, absorbs 31.7 by direct transitions. With only the radiative loss of a perfect absorber with that gap, a film's efficiency would be 18.4%. With so indirect a gap a real film also absorbs with a phonon's help, as silicon does, and could be far more efficient.", "The onsets share the error of HSE06's gap. In our tests on 27 semiconductors to which it gave under 1 eV, HSE06 missed the measured gap by 0.2 eV on average.", "The remaining notes are on the crystal's structure and ground state.", "At its size, the gap in r²SCAN is typically 20 to 40% too narrow, by our tests, and can be under half the real one."]}, "run_times": {"this_property": ["HSE06 single point with band energies (10 atoms, 96 k-points, bands at 1 k-point): 12 s on 16 vCPUs (AMD EPYC).", "r²SCAN single point with independent-particle optics, 2 runs (10 atoms, 162 k-points): 17 s (1 k-point for the optics, 49 empty bands) and 4.2 min (73 empty bands, k·p interpolation between the k-points) on 4 vCPUs (AMD EPYC).", "Together these used 21 vCPU-minutes."]}}